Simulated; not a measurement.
{"formula": "Ba3Sr12Mg", "space_group": "P4/mmm", "property": "magnetic ground state among collinear orders", "method": {"name": "r²SCAN", "program": "dft", "known_error": "On metals with no moment on V to Ni or in an f shell in our tests, it told rightly whether a magnet has a net moment or is an antiferromagnet in 4 of 7, gave moments to 7 of 18 that have no magnetic order, and made weak magnets' moments several times too large. Its competing phases and elements may have used any of our builds. Put on one zero, their energies agreed within 0.13 meV per atom in nine of ten, but about one magnetic run in fifty ended in another state."}, "notes": ["The moments are spins alone, and a site's is that within a sphere whose radius is about 0.4 of its atom's shortest bond.", "A label such as Ba2 counts that element's sites, in the structure's order.", "The polarisation is averaged over about 0.1 eV."], "caution": "Some of these results are doubtful; see the notes after them.", "values": {"magnetic_order": "ferromagnetic", "kind_of_order_is_decided_in_this_method": false, "net_moment_μB_per_formula_unit": 0.47, "magnetisation_T": 0.006, "site_moments_μB": {"Ba2": 0.05, "Mg": -0.09}, "spin_polarisation_at_fermi_level_percent": 11, "list_of_orders": [{"order": "parallel spins", "energy_meV_per_magnetic_atom": 0}, {"order": "no moments", "energy_meV_per_magnetic_atom": 45}]}, "structure": {"cell": {"a": 6.132, "c": 23.746}, "sites": [["Ba", "1a", 0, 0, 0], ["Ba", "2g", 0, 0, 0.2641], ["Sr", "1c", 0.5, 0.5, 0], ["Sr", "1d", 0.5, 0.5, 0.5], ["Sr", "2h", 0.5, 0.5, 0.2677], ["Sr", "4i", 0, 0.5, 0.1327], ["Sr", "4i", 0, 0.5, 0.3982], ["Mg", "1b", 0, 0, 0.5]], "relaxed_in": "r²SCAN", "starting_structure": "a calculated one from the Alexandria database"}, "ground_state": {"method": "r²SCAN", "program": "dft", "energy_above_hull_meV_per_atom": 46}, "notes_on_the_results": {"notes": ["By their coarse meshes of k-points, the list's energies can be several meV off.", "The magnetic order is undecided, since no order with opposed spins was tried. The values are for parallel spins. DFT often gives a metal weak moments that the real one lacks, so this one's may not be real.", "This is the lowest state found from two collinear starts. The list's distances and energies, per Mg, are from rougher runs with fewer k-points, on the structure relaxed from parallel spins. With the two compared states relaxed and with the full k-points, the best other state lies 33 meV per Mg higher. Most of the moment lies outside the spheres of the atoms that count as magnetic, so these energies aren't couplings between those atoms' spins."]}}